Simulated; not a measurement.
{"formula": "Cs3AuTe", "space_group": "P2_1/m", "property": "orbital make-up of the electronic states", "method": {"name": "r²SCAN+rVV10, with Löwdin's projections of the states", "program": "our DFT code", "known_error": "In our tests on 61 crystals, our DFT code and VASP agreed within 0.05 eV on a centre and 1 point on a share nine times in ten, but another choice of orbitals often changes a share by 10 to 60% of itself, and typically moves a centre by 0.1 eV, or by 0.3 for an early metal's d and 0.7 for a metal's p."}, "notes": ["Our DFT code projects the states on free atoms' orbitals, made orthogonal by Löwdin's method, and our own script averages over energy, so counts and shares are approximate.", "A shell's centre is the mean energy of the middle 80% of its filled states, over all its element's atoms, and its marks are the means around their 10% and 90% points. Its count includes its share of the bonds, so a formally empty shell has one too.", "Energies are from the valence-band top, and states are counted down to −12 eV, or −17 for Cs 5p, Te 5s and Te 5p. A shell may have gaps between its marks, so its centre is a mean and needn't be a level. Weight in a distant band can pull a mark far out, and the centre too.", "The shares of the highest filled and the lowest empty state are means over any states that are degenerate with them. Those within 0.3 eV can differ, since a flatter band nearby can outweigh that state.", "The empty d shell of Cs isn't projected on, so the other atoms' shares take in part of that weight.", "These states are calculated without spin–orbit coupling, which would split Au 5d, Cs 5p and Te 5p.", "The remaining notes are on the crystal's structure and ground state.", "Without spin–orbit coupling, a narrow gap in r²SCAN+rVV10 of a compound of Sb, Te, Hg or Tl can be too wide as well as too narrow."], "caution": "Some of these results are doubtful; see the notes after them.", "structure": {"cell": {"a": 9.406, "b": 5.383, "c": 9.89, "beta": 114.28}, "sites": [["Cs", "2e", 0.0554, 0.25, 0.2119], ["Cs", "2e", 0.3197, 0.25, 0.9177], ["Cs", "2e", 0.6423, 0.25, 0.4191], ["Au", "2e", 0.0465, 0.25, 0.555], ["Te", "2e", 0.6712, 0.25, 0.8194]], "relaxed_in": "r²SCAN+rVV10", "starting_structure": "a calculated one from the Alexandria database"}, "values": {"filled_shells": {"Cs 5p": {"electrons_per_atom": 6.0, "centre_eV": -9.82, "lower_mark_eV": -10.3, "upper_mark_eV": -9.5}, "Au 5d": {"electrons_per_atom": 9.9, "centre_eV": -3.32, "lower_mark_eV": -4.2, "upper_mark_eV": -2.6}, "Te 5s": {"electrons_per_atom": 1.8, "centre_eV": -10.11, "lower_mark_eV": -10.9, "upper_mark_eV": -9.3}, "Te 5p": {"electrons_per_atom": 5.4, "centre_eV": -1.61, "lower_mark_eV": -1.8, "upper_mark_eV": -1.4}}, "shares_within_0.3_eV_of_the_valence_band_top_percent": {"Au 5d": 9, "Te 5p": 6, "Te 5s": 1, "the rest": 84}, "shares_within_0.3_eV_of_the_conduction_band_bottom_percent": {"Te 5p": 6, "Te 5s": 4, "the rest": 90}, "shares_of_the_highest_filled_state_percent": {"Te 5p": 15, "Au 5d": 5, "Te 5s": 1, "the rest": 79}, "shares_of_the_lowest_empty_state_percent": {"Te 5s": 7, "Te 5p": 7, "the rest": 86}}, "ground_state": {"method": "r²SCAN+rVV10", "program": "our DFT code", "energy_above_hull_meV_per_atom": 17, "magnetic_order": "none"}, "notes_on_the_results": {"notes": ["The highest energy at which Cs 5p holds most of the states is −9.19 eV, and the next band begins 4.40 eV above that.", "The rest of the states lies in shells that aren't named, such as most elements' outer s, or in no orbital, as between the atoms. At the valence-band top and conduction-band bottom it is so large that the named shells are a poor description. Most metals' empty p shells aren't projected on, so their neighbours' counts and shares take in part of that weight.", "The remaining notes are on the crystal's structure and ground state.", "Another structure of this formula, one built by analogy with a form of Cs₃AgTe, in space group P6_3/m, lies 13 meV per atom below the crystal."]}, "run_times": {"this_property": ["Our DFT code, r²SCAN+rVV10 single point with density of states (10 atoms, 45 k-points, 462-point k-mesh for the density of states): 26 s on 16 vCPUs (AMD EPYC)."]}}